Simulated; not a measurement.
{"formula": "CaNi2Ga", "space_group": "R-3m", "property": "relaxed structure and formation energy", "method": {"name": "r²SCAN", "program": "dft", "known_error": "On alloys and other crystals with few anions or none in our tests, it missed measured formation enthalpies by 0.05 eV per atom and volumes by 1.5% on average. Its competing phases and elements may have used any of our builds. Put on one zero, their energies agreed within 0.13 meV per atom in nine of ten, but about one magnetic run in fifty ended in another state."}, "notes": ["A learned potential took the relaxation's first steps, and DFT finished it. No distortion of lower symmetry was looked for, except any that an order of spins or orbitals brings, so the crystal may be unstable against one.", "The hull is built from a list of measured and predicted phases of these elements, in the same method. Most of those were relaxed by a learned potential and then loosely by DFT, which in a few left the potential's cell as it was.", "In our tests the cohesive energies of 22 transition metals missed by 0.4 eV per atom on average, and a compound carries its elements' errors in proportion.", "The states at the Fermi level are averaged over about 0.1 eV.", "The formation energy is relative to fcc Ca, ferromagnetic fcc Ni and α-Ga."], "values": {"formation_energy_eV_per_atom": -0.375, "energy_above_hull_meV_per_atom": 8, "cohesive_energy_eV_per_atom": 3.93, "band_gap_eV": 0.0, "states_at_fermi_level_per_eV_per_atom": 0.63, "unenhanced_sommerfeld_coefficient_mJ_per_K2_per_mol_of_atoms": 1.49, "density_g_per_cm3": 5.29, "volume_Å3_per_atom": 17.84, "magnetic_order": "none", "dimensions_of_bonding": 3, "is_polar": false, "nearest_neighbours_Å": {"Ni–Ga": 2.39, "Ca–Ni": 2.76}, "neighbours": {"Ca": "8 Ni (2 at 2.76 and 6 at 3.19 Å, the nearest two 180° apart) and 6 Ga at 3.41 Å", "Ni": "3 Ga at 2.39 Å, 3 Ni at 2.45 Å and 4 Ca (1 at 2.76 and 3 at 3.19 Å)", "Ga": "6 Ni at 2.39 Å and 6 Ca at 3.41 Å [distorted icosahedron]"}, "lowest_mixture_of_other_formulas": [{"formula": "Ca3Ni4Ga4", "space_group": "I-43m", "share_of_atoms": 0.611, "formation_energy_eV_per_atom": -0.508, "structure_is_from": "the Materials Project"}, {"formula": "CaNi3", "space_group": "R-3m", "share_of_atoms": 0.222, "formation_energy_eV_per_atom": -0.115, "structure_is_from": "the Materials Project"}, {"formula": "CaNi4Ga", "space_group": "Cmmm", "share_of_atoms": 0.167, "formation_energy_eV_per_atom": -0.284, "structure_is_by_analogy": true}], "energy_above_that_mixture_meV_per_atom": 8}, "structure": {"cell": {"a": 4.1, "c": 14.702}, "sites": [["Ca", "3a", 0, 0, 0], ["Ni", "6c", 0, 0, 0.1875], ["Ga", "3b", 0, 0, 0.5]], "relaxed_in": "r²SCAN", "before_relaxation": {"source": "a calculated one from the Alexandria database", "space_group": "R-3m", "cell": {"a": 4.152, "c": 14.691}, "sites": [["Ca", "3a", 0, 0, 0], ["Ni", "6c", 0, 0, 0.1891], ["Ga", "3b", 0, 0, 0.5]]}}, "notes_on_the_results": {"notes": ["Another structure of this formula, one built by analogy with a form of CaNi₂Cu, in space group R-3m too but with its atoms arranged differently, lies 8 meV per atom below the crystal. That structure has a formation energy of −0.383 eV per atom and 15.4 Å³ per atom, and is listed with 12 atoms in its primitive cell. On its own mesh of k-points, that structure's gap is zero in r²SCAN.", "No lower state came from starting with parallel or opposed spins."]}, "run_times": {"relaxation_and_ground_state": ["The learned potential PET-OMat, first guess at the structure, which DFT may not use (4 atoms): 10 s on 4 vCPUs (AMD EPYC).", "r²SCAN single point, 10 runs: from 4 s (4 atoms, 500 k-points, light settings) to 16 s (8 atoms, 250 k-points, spin-polarised, light settings) on 4 vCPUs (AMD EPYC), summing to 79 s.", "r²SCAN single point (8 atoms, 392 k-points, spin-polarised, light settings): 9 s on 16 vCPUs (AMD EPYC).", "r²SCAN relaxation (4 atoms, 675 k-points, 5 steps): 8 s on 4 vCPUs (AMD EPYC).", "r²SCAN relaxation (4 atoms, 3,584 k-points, 3 steps): 11 s on 16 vCPUs (AMD EPYC).", "r²SCAN single point with band energies (4 atoms, 675 k-points, bands at 317 k-points): 12 s on 4 vCPUs (AMD EPYC).", "Together these used 13 vCPU-minutes."]}}